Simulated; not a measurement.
{"formula": "MoO2", "space_group": "P2_1/c", "property": "relaxed structure and ground state", "method": {"name": "HSEsol", "program": "dft", "in_general": "The crystal is relaxed with density functional theory in a plane-wave PAW code, using HSEsol, a hybrid of PBEsol with a quarter of exact exchange at short range, with spin. DFT starts from a learned potential's guess (PET-MAD or PET-OMat) where that lies near the starting structure, and from the starting structure too where the guess goes far. A few collinear magnetic orders are tried wherever a moment survives, and the relaxation keeps the starting symmetry unless such an order lowers it. All this is at 0 K, for perfectly ordered crystals, without zero-point energy, spin–orbit coupling, a Hubbard U or long-range dispersion forces. Here r²SCAN relaxes each crystal first and searches its magnetic orders. HSEsol then relaxes it again on a coarser k-mesh, and its energy is corrected to the usual mesh by the change that r²SCAN shows between the two. In HSE06, where we tested it, that leaves an error of about 2 meV per atom in an insulator, and up to 20 in a metal. Where both functionals give a crystal no moments and a gap of over 0.15 eV, and r²SCAN shows that the coarser mesh displaces its structure, that is corrected in the same way.", "caveats": ["HSEsol keeps HSE06's screening length, which HSE06's authors chose partly by its agreement with 13 solids' measured band gaps, and this crystal may have been among them."]}, "caution": "Some of these results are doubtful; see the notes after them.", "structure": {"cell": {"a": 5.485, "b": 4.83, "c": 5.584, "beta": 120.04}, "sites": [["Mo", "4e", 0.2305, 0.0095, 0.2132], ["O", "4e", 0.1106, 0.7171, 0.3766], ["O", "4e", 0.3896, 0.1982, 0.5907]], "relaxed_in": "HSEsol", "starting_structure": "a calculated one from the Materials Project", "before_relaxation": {"space_group": "P2_1/c", "cell": {"a": 5.541, "b": 4.869, "c": 5.641, "beta": 120.18}, "sites": [["Mo", "4e", 0.2299, 0.0078, 0.2132], ["O", "4e", 0.1118, 0.719, 0.3777], ["O", "4e", 0.3906, 0.1979, 0.5917]]}}, "values": {"volume_Å3_per_atom": 10.67, "density_g_per_cm3": 6.64, "formation_energy_eV_per_atom": -1.99, "band_gap_eV": 0.12, "magnetic_order": "antiferromagnetic", "net_spin_moment_μB_per_formula_unit": 0.0, "largest_atomic_spin_moment_μB": 0.42}, "notes_on_the_results": {"notes": ["Relaxed MoO₂: space group P2_1/c, 12 atoms in the primitive cell, 10.67 Å³ per atom, 6.64 g/cm³", "Neighbours: Mo has 6 O at 1.95 to 2.06 Å and 1 Mo at 2.46 Å [MoO₆ octahedron, angles 83 to 103°]. O1 has 3 Mo (1 at 1.95, 1 at 1.96 and 1 at 1.98 Å). O2 has 3 Mo (1 at 1.95, 1 at 2.05 and 1 at 2.06 Å).", "Formation energy: −1.990 eV per atom, from bcc Mo (space group Im-3m) and O₂ molecules.", "Magnetism: antiferromagnetic, with no net moment. Spins are opposed in all of the Mo–Mo pairs at 2.46 Å and in none at 3.09 Å. The spins form (100) layers 2.2 to 2.6 Å apart, two up and two down. The pairs that O bridges at over 140° are Mo–O–Mo at 3.75 Å (144°), all parallel. The moments within atomic spheres, whose radii are about 0.4 of each atom's shortest bond and so grow with it, are Mo ±0.42 μB. r²SCAN's lowest order has no gap, and this order is the lowest with opposed spins that a search in r²SCAN with a U found.", "r²SCAN had relaxed the crystal to 10.95 Å³ per atom.", "Band gap (HSEsol): 0.12 eV on the run's own k-mesh. The search for edges between its points didn't find this state of the orbitals again, so the gap may be smaller."], "on_the_method": {"caveats": ["The search for edges between its points didn't find this state of the orbitals again, so the gap may be smaller."]}}, "run_times": {"this_calculation": ["r²SCAN single point, 8 runs (12 atoms): from 5 s (126 k-points, light settings) to 34 s (126 k-points, spin-polarised, light settings) on 4 vCPUs, summing to 2.0 min.", "r²SCAN single point, 10 runs: from 7 s (24 atoms, 72 k-points, spin-polarised, light settings) to 50 s (24 atoms, 336 k-points, spin-polarised) on 16 vCPUs, summing to 3.0 min.", "r²SCAN relaxation (12 atoms, 288 k-points, 6 steps): 18 s on 16 vCPUs (Intel Xeon).", "r²SCAN+U single point, 14 runs: from 10 s (12 atoms, 126 k-points, light settings) to 33 s (12 atoms, 64 k-points, spin-polarised) on 4 vCPUs (Intel Xeon), summing to 5.3 min.", "r²SCAN+U single point, 14 runs (spin-polarised): from 6 s (24 atoms, 72 k-points, light settings) to 42 s (24 atoms, 80 k-points, light settings) on 16 vCPUs, summing to 3.8 min.", "r²SCAN+U search for the lowest filling of the orbitals, 2 runs (spin-polarised, light settings): 33 s (24 atoms, 12 k-points) and 5.0 min (12 atoms, 3×3×3 k-mesh) on 4 vCPUs (Intel Xeon).", "HSEsol single point, 9 runs: from 30 s (12 atoms, 126 k-points) to 24 min (24 atoms, 48 k-points, spin-polarised) on 16 vCPUs (AMD EPYC), summing to 61 min.", "PBEsol+U single point, 8 runs (spin-polarised): from 5 s (12 atoms, 3×3×3 k-mesh) to 23 s (24 atoms, 12 k-points) on 4 vCPUs, summing to 85 s.", "PBEsol+U search for the lowest filling of the orbitals, 2 runs (spin-polarised, light settings): 86 s (12 atoms, 3×3×3 k-mesh) and 99 s (24 atoms, 12 k-points) on 4 vCPUs.", "HSEsol relaxation, 2 runs: 3.1 min (12 atoms, 96 k-points, 7 steps) and 70 min (24 atoms, 48 k-points, spin-polarised, 6 steps) on 16 vCPUs (AMD EPYC).", "r²SCAN single point with band energies (12 atoms, 336 k-points, bands at 482 k-points): 14 s on 16 vCPUs (AMD EPYC).", "HSEsol single point with band energies (12 atoms, 126 k-points, bands at 9 k-points): 2.7 min on 16 vCPUs (Intel Xeon).", "Together these used 40 vCPU-hours."]}}